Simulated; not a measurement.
{"formula": "CuTi16S32", "space_group": "R3m", "property": "orbital make-up of the electronic states", "method": {"name": "r²SCAN, with Löwdin's projections of the states", "program": "our DFT code", "known_error": "In our tests on 61 crystals, our DFT code and VASP agreed within 0.05 eV on a centre and 1 point on a share nine times in ten, but another choice of orbitals often changes a share by 10 to 60% of itself, and typically moves a centre by 0.1 eV, or by 0.3 for an early metal's d and 0.7 for a metal's p."}, "notes": ["Our DFT code projects the states on free atoms' orbitals, made orthogonal by Löwdin's method, and our own script averages over energy, so counts and shares are approximate.", "A shell's centre is the mean energy of the middle 80% of its filled states, over all its element's atoms, and its marks are the means around their 10% and 90% points. Its count includes its share of the bonds, so a formally empty shell has one too.", "Energies are from the Fermi level, and states are counted down to −12 eV, or −17 for Ti 3d and S 3p. A shell may have gaps between its marks, so its centre is a mean and needn't be a level. Weight in a distant band can pull a mark far out, and the centre too.", "Densities of states are of both spins, and are converged to about 5%, except beside narrow peaks and in dips. Those at the Fermi level are averaged over about 0.1 eV, so beside a steep edge they take in its tail.", "The rest of the states lies in shells that aren't named, such as most elements' outer s, or in no orbital, as between the atoms. Most metals' empty p shells aren't projected on, so their neighbours' counts and shares take in part of that weight."], "structure": {"cell": {"a": 6.963, "c": 68.249}, "sites": [["Cu", "3a", 0, 0, 0], ["Ti", "3a", 0, 0, 0.0951], ["Ti", "3a", 0, 0, 0.3459], ["Ti", "3a", 0, 0, 0.592], ["Ti", "3a", 0, 0, 0.8436], ["Ti", "9b", 0.1661, 0.8339, 0.8024], ["Ti", "9b", 0.1676, 0.8324, 0.5515], ["Ti", "9b", 0.1672, 0.8328, 0.0534], ["Ti", "9b", 0.1697, 0.8303, 0.3009], ["S", "3a", 0, 0, 0.0329], ["S", "3a", 0, 0, 0.1556], ["S", "3a", 0, 0, 0.2817], ["S", "3a", 0, 0, 0.4065], ["S", "3a", 0, 0, 0.5318], ["S", "3a", 0, 0, 0.6548], ["S", "3a", 0, 0, 0.7823], ["S", "3a", 0, 0, 0.9051], ["S", "9b", 0.1627, 0.8373, 0.1151], ["S", "9b", 0.1621, 0.8379, 0.3655], ["S", "9b", 0.1633, 0.8367, 0.6145], ["S", "9b", 0.1631, 0.8369, 0.8647], ["S", "9b", 0.1708, 0.8292, 0.2391], ["S", "9b", 0.1704, 0.8296, 0.4894], ["S", "9b", 0.1703, 0.8297, 0.7397], ["S", "9b", 0.1746, 0.8254, 0.9892]], "relaxed_in": "r²SCAN", "starting_structure": "a calculated one from the Materials Project"}, "values": {"filled_shells": {"Cu 3d": {"electrons_per_atom": 9.6, "centre_eV": -2.41, "lower_mark_eV": -4.4, "upper_mark_eV": -1.1}, "Ti 3d": {"electrons_per_atom": 2.6, "centre_eV": null, "lower_mark_eV": null, "upper_mark_eV": -1.6}, "S 3p": {"electrons_per_atom": 4.6, "centre_eV": -3.29, "lower_mark_eV": -5.0, "upper_mark_eV": -1.5}}, "states_at_the_fermi_level_per_eV_per_atom": 0.14, "mean_states_per_eV_per_atom_in_ranges_from_the_fermi_level": {"−1.5 to 0 eV": 0.26, "−0.3 to 0 eV": 0.068, "0 to 0.3 eV": 0.34, "0 to 1.5 eV": 0.91}, "shares_at_the_fermi_level_percent": {"Ti 3d": 76, "S 3p": 19, "Cu 3d": 1, "the rest": 4}, "states_at_the_fermi_level_per_eV_per_atom_of_its_element": {"Cu 3d": 0.046, "Ti 3d": 0.32, "S 3p": 0.04}}, "ground_state": {"method": "r²SCAN", "program": "our DFT code", "energy_above_hull_meV_per_atom": 8, "magnetic_order": "none"}, "notes_on_the_results": {"notes": ["Part of Ti 3d lies far down, among the s bands, which pull its lower mark down to −8.3 eV, and can pull its centre too, which comes out at −3.49 eV, so neither is given as a value.", "Within 1.5 eV of the Fermi level the density of states, per eV and atom and averaged over about 0.1 eV, is highest (1.84) at +1.40 eV. Within 1.5 eV of the Fermi level it is lowest (0.031) at −0.30 eV."]}, "run_times": {"this_property": ["Our DFT code, r²SCAN single point with density of states (49 atoms, 6×6×6 k-mesh, 11×11×11 k-mesh for the density of states): 18 min on 16 vCPUs (Intel Xeon)."]}}